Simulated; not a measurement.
{"formula": "BaSrYCu4O8", "space_group": "Amm2", "property": "Bader charges", "method": {"name": "r²SCAN, with Bader's analysis of the density", "program": "our DFT code", "known_error": "In our tests on over 100 crystals, our DFT code's and VASP's mean charges of an element differed by 0.01 e in the median, and by about 0.3 e at most, in perchlorates, where our DFT code's match a calculation with all the electrons."}, "notes": ["Sites are numbered by element in the order of the structure's list, and are given only where an element's atoms differ by 0.05 e or more.", "A Bader charge is not an oxidation state: in a salt it's usually smaller, and in an alloy it also counts how the atoms share the space.", "Our own script averages the atoms' charges, and gives any maximum of the density on a bond between two like atoms of a non-metal or metalloid to those atoms.", "Electrons between the atoms, as in an electride, count as an atom's unless the density has a maximum there.", "The remaining notes are on the crystal's structure and ground state.", "Without a U, r²SCAN can turn an insulating oxide or halide with moments into a metal.", "r²SCAN can give a metal moments that are too large, or that the real one lacks, and can choose the wrong order."], "values": {"mean_charges_e": {"Ba": 1.56, "Sr": 1.63, "Y": 2.24, "Cu": 1.11, "O": -1.23}, "charges_of_unlike_sites_e": {"Cu1": 1.09, "Cu2": 1.12, "Cu3": 1.14, "Cu4": 1.09, "O1": -1.28, "O2": -1.29, "O3": -1.29, "O4": -1.29, "O5": -1.1, "O6": -1.25, "O7": -1.27, "O8": -1.09}, "mean_basin_volumes_Å3": {"Ba": 21.9, "Sr": 16.9, "Y": 11.8, "Cu": 11.0, "O": 12.7}}, "structure": {"cell": {"a": 3.801, "b": 3.844, "c": 26.808}, "sites": [["Ba", "2a", 0, 0, 0], ["Sr", "2a", 0, 0, 0.2695], ["Y", "2a", 0, 0, 0.1374], ["Cu", "2b", 0.5, 0, 0.4209], ["Cu", "2b", 0.5, 0, 0.5757], ["Cu", "2b", 0.5, 0, 0.6995], ["Cu", "2b", 0.5, 0, 0.8465], ["O", "2a", 0, 0, 0.5846], ["O", "2a", 0, 0, 0.6915], ["O", "2b", 0.5, 0, 0.0845], ["O", "2b", 0.5, 0, 0.1919], ["O", "2b", 0.5, 0, 0.3506], ["O", "2b", 0.5, 0, 0.489], ["O", "2b", 0.5, 0, 0.7791], ["O", "2b", 0.5, 0, 0.9161]], "relaxed_in": "r²SCAN", "starting_structure": "a calculated one from the Materials Project"}, "ground_state": {"method": "r²SCAN", "program": "our DFT code", "energy_above_hull_meV_per_atom": 12, "magnetic_order": "antiferromagnetic"}, "run_times": {"this_property": ["Our DFT code, r²SCAN single point with Bader charges (30 atoms, 242 k-points, spin-polarised): 3.2 min on 16 vCPUs (AMD EPYC)."]}}